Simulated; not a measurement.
{"formula": "TiFeRhSn", "space_group": "F-43m", "property": "magnetocrystalline anisotropy and orbital moments", "method": {"name": "r²SCAN with spin–orbit coupling, in the projected form, by second variation, summed by tetrahedra", "program": "dft", "known_error": "On 20 ferromagnetic metals in our tests, given their measured structures and orders, it had the measured easy direction for 16 and the anisotropy constant within a factor of two for 10, but another order can reverse its sign. r²SCAN has no unique form for spins that can tilt. On 60 random magnets with small cells, in the DFT code but with smearing, older PAW data and coarser k-meshes, the spin–orbit part in its multicollinear form, which we trust less, differed from the projected form's by a median of 21%, and had the other sign for 6. In the projected form, second variation came within 10% of self-consistent runs for 56 of the 58 of those that had both."}, "notes": ["The anisotropy is for 0 K, and includes the dipolar energy. We haven't tested the orbital moments against measurements.", "The remaining notes are on the crystal's structure and ground state.", "r²SCAN puts the magnetic metals Cr, Fe and Co too low in energy beside many of their compounds, so one that has been made can seem unstable, most of all where that element is among its competing phases. r²SCAN puts grey tin, the reference for Sn, about 0.1 eV per atom too far below white tin, the metal (against the real difference in Mehl et al., arXiv:2010.07168). So a metal's formation energy can be about 0.1 eV too high for each Sn atom, as our fit to measured intermetallics also finds, with a wide scatter. That changes its energy above the hull only where elemental Sn is a competing phase.", "r²SCAN can give a metal moments that are too large, or that the real one lacks, and can choose the wrong order."], "caution": "The crystal's structure or ground state is in some doubt; see the notes after the results.", "structure": {"cell": {"a": 6.221}, "sites": [["Ti", "4a", 0, 0, 0], ["Fe", "4c", 0.25, 0.25, 0.25], ["Rh", "4d", 0.75, 0.75, 0.75], ["Sn", "4b", 0.5, 0.5, 0.5]], "relaxed_in": "r²SCAN", "starting_structure": "a calculated one from the Open Quantum Materials Database"}, "values": {"anisotropy_constant_MJ_per_m3": -0.28, "anisotropy_energy_meV_per_magnetic_atom": -0.11, "easy_plane_at_right_angles_to": "c", "direction_is_clear_of_the_k_point_error": true, "orbital_moments_μB": {"spins along c": {"Fe": 0.038, "Rh": 0.016}, "spins along a": {"Fe": 0.041, "Rh": 0.007}}}, "ground_state": {"method": "r²SCAN", "program": "dft", "energy_above_hull_meV_per_atom": 45, "magnetic_order": "antiferromagnetic"}, "notes_on_the_results": {"notes": ["In the calculated order, spins are opposed in 2/3 of the Fe–Fe pairs at 4.40 Å and in none at 6.22 Å. The real crystal's pattern can be another.", "Spin–orbit coupling is added to the collinear state by second variation. In r²SCAN the spin moments within atomic spheres are Fe ±2.20, Rh ±0.14 μB.", "The spins lie in the plane at right angles to c. Along c they cost 0.106 meV per magnetic atom more, so K = −0.282 MJ/m³, to within about 0.020 from the k-points and how they are summed. The order has less symmetry than the crystal, and this is for the domain whose spins are reversed by the shortest step along [011] and kept by that along [110].", "In meV per magnetic atom, the energy along a less that along c is made of −0.091 from spin–orbit coupling in second variation with smearing, +0.000 from removing the smearing and −0.015 from the dipolar fields between the atoms (without a sample's shape). Half the change in each element's spin–orbit energy is Ti +0.011, Fe −0.089, Rh −0.016, Sn +0.007. That splits what two elements cause together equally between them, and would add up to the first part if second order were exact.", "Orbital moments are means over a site's atoms, projected on orthogonalised (Löwdin) atomic orbitals, in second variation, and positive where parallel to the atom's spin.", "The dipolar part is summed over the spin density of the run without spin–orbit coupling. It leaves out each atom's field on itself, taking an atom to be all the points that lie nearest to it.", "In its projected form, r²SCAN sees the spin density only along the direction that is being tested, so a tilt of the spins away from that direction has no exchange field.", "The finest k-mesh has 3,456 points. The directions' energies are summed on it by tetrahedra, which have no smearing but converge more slowly with the k-mesh. The density, the spin and orbital moments and the elements' shares have a Gaussian smearing of 0.1 eV. The PAW data and the cutoff, of 561 eV, are the defaults of the DFT code.", "The remaining notes are on the crystal's structure and ground state.", "In its magnetic order, a distortion strains the crystal by up to 0.4%, which is averaged out in the structure that is given."]}, "run_times": {"this_property": ["r²SCAN single point (8 atoms, 432 k-points, spin-polarised): 77 s on 4 vCPUs (Intel Xeon).", "NumPy and SciPy, dipolar sum over the spin density: 8 s on 4 vCPUs (Intel Xeon).", "r²SCAN single point with force-theorem magnetic anisotropy, continued from the converged state (8 atoms, 432 k-points, 3,456-point k-mesh for the non-self-consistent bands, spin-polarised): 11 min on 4 vCPUs (Intel Xeon).", "Together these used 50 vCPU-minutes."]}}